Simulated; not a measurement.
{"formula": "CaV2B6", "space_group": "Immm", "property": "relaxed structure and formation energy", "method": {"name": "r²SCAN", "program": "dft", "known_error": "On alloys and other crystals with few anions or none in our tests, it missed measured formation enthalpies by 0.05 eV per atom and volumes by 1.5% on average. Its competing phases and elements may have used any of our builds. Put on one zero, their energies agreed within 0.13 meV per atom in nine of ten, but about one magnetic run in fifty ended in another state."}, "notes": ["A learned potential took the relaxation's first steps, and DFT finished it. No distortion of lower symmetry was looked for, except any that an order of spins or orbitals brings, so the crystal may be unstable against one.", "The hull is built from a list of measured and predicted phases of these elements, in the same method. Most of those were relaxed by a learned potential and then loosely by DFT, which in a few left the potential's cell as it was.", "In our tests the cohesive energies of 22 transition metals missed by 0.4 eV per atom on average, and a compound carries its elements' errors in proportion.", "The states at the Fermi level are averaged over about 0.1 eV.", "A label such as B1 counts that element's sites, in the structure's order.", "The formation energy is relative to fcc Ca, bcc V and α-rhombohedral B.", "Our list of phases has no other structure of this formula, so none was compared."], "values": {"formation_energy_eV_per_atom": -0.621, "energy_above_hull_meV_per_atom": 52, "cohesive_energy_eV_per_atom": 6.02, "band_gap_eV": 0.0, "states_at_fermi_level_per_eV_per_atom": 0.32, "unenhanced_sommerfeld_coefficient_mJ_per_K2_per_mol_of_atoms": 0.76, "density_g_per_cm3": 3.95, "volume_Å3_per_atom": 9.65, "magnetic_order": "none", "dimensions_of_bonding": 3, "is_polar": false, "nearest_neighbours_Å": {"B–B": 1.77, "V–B": 2.17, "Ca–B": 2.9}, "neighbours": {"Ca": "16 B (8 at 2.90, 4 at 2.93 and 4 at 2.95 Å), 2 Ca at 3.09 Å and 4 V at 3.23 Å", "V": "10 B (2 at 2.17, 4 at 2.22 and 4 at 2.24 Å), 3 V (1 at 2.60 and 2 at 3.09 Å) and 2 Ca at 3.23 Å", "B1": "3 B (2 at 1.78 and 1 at 1.82 Å), 4 V at 2.22 Å and 2 Ca at 2.93 Å", "B2": "3 B (2 at 1.77 and 1 at 1.78 Å), 3 V (1 at 2.17 and 2 at 2.24 Å) and 3 Ca (2 at 2.90 and 1 at 2.95 Å)"}, "lowest_mixture_of_other_formulas": [{"formula": "V3B4", "space_group": "P-4m2", "share_of_atoms": 0.518, "formation_energy_eV_per_atom": -0.882, "structure_is_from": "our own calculations"}, {"formula": "CaB4", "space_group": "P4/mbm", "share_of_atoms": 0.463, "formation_energy_eV_per_atom": -0.466, "structure_is_from": "the Materials Project"}, {"formula": "Ca", "share_of_atoms": 0.018}], "energy_above_that_mixture_meV_per_atom": 52}, "structure": {"cell": {"a": 3.088, "b": 6.795, "c": 8.278}, "sites": [["Ca", "2a", 0, 0, 0], ["V", "4j", 0.5, 0, 0.3428], ["B", "4h", 0, 0.1342, 0.5], ["B", "8l", 0, 0.2331, 0.3008]], "relaxed_in": "r²SCAN", "before_relaxation": {"source": "a calculated one from the Alexandria database", "space_group": "Immm", "cell": {"a": 3.093, "b": 6.837, "c": 8.288}, "sites": [["Ca", "2a", 0, 0, 0], ["V", "4j", 0.5, 0, 0.342], ["B", "4h", 0, 0.1337, 0.5], ["B", "8l", 0, 0.2328, 0.3007]]}}, "notes_on_the_results": {"notes": ["No lower state came from starting with parallel or opposed spins."]}, "run_times": {"relaxation_and_ground_state": ["The learned potential PET-OMat, first guess at the structure, which DFT may not use (9 atoms): 9 s on 4 vCPUs (Intel Xeon).", "r²SCAN single point, 8 runs (9 atoms): from 5 s (432 k-points, light settings) to 14 s (1,152 k-points) on 4 vCPUs (AMD EPYC), summing to 73 s.", "r²SCAN single point, 4 runs (18 atoms, spin-polarised, light settings): from 8 s (216 k-points) to 12 s (288 k-points) on 16 vCPUs (AMD EPYC), summing to 38 s.", "r²SCAN relaxation (9 atoms, 432 k-points, 7 steps): 8 s on 16 vCPUs (AMD EPYC).", "r²SCAN single point with band energies (9 atoms, 640 k-points, bands at 372 k-points): 7 s on 16 vCPUs (AMD EPYC).", "Together these used 20 vCPU-minutes."]}}